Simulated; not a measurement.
{"formula": "YMn2Ga5", "space_group": "I4/mmm", "property": "plasma frequency and Fermi velocity", "method": {"name": "r²SCAN", "program": "The DFT code and BoltzTraP2 26.3.1", "known_error": "In our tests on 28 metals, its plasma frequencies missed the measured ones by 13% in the median and were mostly too high, most of all in the magnets Fe and FeSn, at 1.7 and 2.6 times the measured."}, "notes": ["BoltzTraP2 interpolated the bands from 1309 irreducible k-points. The sums over the Fermi surface are at 300 K, without spin–orbit coupling. The plasma frequency is Drude's, unscreened. All electrons are taken to have one mean free path λ, which isn't calculated. Correlations that make electrons heavier are left out.", "These are the figures of the magnetic order that is given, and can change much with that order.", "The remaining notes are on the crystal's structure and ground state.", "r²SCAN can give a metal moments that are too large, or that the real one lacks, and can choose the wrong order."], "structure": {"cell": {"a": 4.089, "c": 15.967}, "sites": [["Y", "2a", 0, 0, 0], ["Mn", "4e", 0, 0, 0.2418], ["Ga", "2b", 0, 0, 0.5], ["Ga", "8g", 0, 0.5, 0.141]], "relaxed_in": "r²SCAN", "starting_structure": "a calculated one from the Alexandria database"}, "values": {"plasma_frequency_eV": 3.54, "rms_fermi_velocity_1e5_m_per_s": 5.29, "resistivity_times_mean_free_path_1e-16_ohm_m2": 22.1, "lowest_plasma_frequency_eV": 2.55, "highest_plasma_frequency_eV": 3.95, "resistivity_times_mean_free_path_along_best_axis_1e-16_ohm_m2": 18.3, "resistivity_times_mean_free_path_along_worst_axis_1e-16_ohm_m2": 37.6}, "ground_state": {"method": "r²SCAN", "program": "dft", "energy_above_hull_meV_per_atom": 54, "magnetic_order": "antiferromagnetic"}, "notes_on_the_results": {"notes": ["The plasma frequency is 3.95 eV in the ab plane and 2.55 along c, with a root mean square of 3.54. On their own k-mesh, these sums have 0.29 states per eV and atom at the Fermi level.", "The resistivity times λ is 18.3 × 10⁻¹⁶ Ω m² in the ab plane and 37.6 along c, with a harmonic mean of 22.1."]}, "run_times": {"this_property": ["r²SCAN single point with band energies, 10 runs (16 atoms, 392 k-points, spin-polarised): from 23 s (bands at 40 k-points) to 1.8 min (bands at 655 k-points) on 16 vCPUs (AMD EPYC), summing to 13 min.", "BoltzTraP2, band interpolation and Boltzmann transport, 5 runs (16 atoms, 18 bands): from 7 s (40 irreducible k-points) to 26 s (1,309 irreducible k-points) on 4 vCPUs (AMD EPYC), summing to 63 s.", "Together these used 3.4 vCPU-hours."]}}